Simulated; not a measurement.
{"formula": "LaAgGeTe3", "space_group": "P2_1/m", "property": "large polarons", "method": {"name": "r²SCAN+rVV10, by Fröhlich's model and Feynman's solution of it, from the band masses, the Born charges and the vibrations at Γ, with the response to a field in r²SCAN", "program": "our DFT code", "known_error": "In our tests on six simple semiconductors and halides, the electrons' coupling lay within 20% of the value that follows from measurements in five (listed by Devreese, arXiv:cond-mat/0004497) and was half of it in CuCl (whose measured phonon we took from memory), and holes, edges of d or f bands and compounds of Pb, Bi or Po weren't tested."}, "notes": ["Spin–orbit coupling is left out. Where an edge is made of the levels of Te, other than s levels, it can change that carrier's mass severalfold, and the other values change with the mass.", "Masses are in electron masses, at the polar phonons' energy from each band edge, and α is the Fröhlich coupling. The model leaves out short-range forces, which can trap a carrier whatever its α.", "Here k is in the reciprocal vectors of the cell that is given.", "The remaining notes are on the crystal's structure and ground state.", "r²SCAN+rVV10 puts Cu's and Ag's filled d levels too high, so such a compound's gap is typically 0.6 to 1.1 eV too narrow, and can close."], "caution": "Some of these results are doubtful; see the notes after them.", "values": {"electron_frohlich_coupling": null, "electron_polaron_binding_meV": null, "electron_polaron_mass_m_e": null, "hole_frohlich_coupling": 0.869, "hole_polaron_binding_meV": 16, "hole_polaron_mass_m_e": 0.5, "mean_longitudinal_polar_phonon_meV": 18}, "structure": {"cell": {"a": 8.71, "b": 4.312, "c": 9.617, "beta": 103.24}, "sites": [["Ag", "2e", 0.0816, 0.25, 0.079], ["La", "2e", 0.1848, 0.25, 0.7436], ["Ge", "2e", 0.6651, 0.25, 0.6423], ["Te", "2e", 0.1004, 0.25, 0.3771], ["Te", "2e", 0.5694, 0.25, 0.344], ["Te", "2e", 0.7354, 0.25, 0.9932]], "relaxed_in": "r²SCAN+rVV10", "starting_structure": "a calculated one from the Alexandria database"}, "ground_state": {"method": "r²SCAN+rVV10", "program": "our DFT code", "energy_above_hull_meV_per_atom": 63, "magnetic_order": "none"}, "repeats": [{"of": "large polarons", "report": ["Where the record gives no value, any figure that this repeat has for it isn't a value either.", "Large polarons: repeated with the electronic permittivity and Born charges from finite fields in VASP with r²SCAN+rVV10, and the bands from VASP, at its own edges.", "ε∞ is 13.41 and ε₀ is 35.9, and 1/ε∞ − 1/ε₀, as a mean over directions, is 0.0458. The longitudinal polar modes that screen most lie between 11 and 20 meV.", "Electrons, at Γ: the conductivity mass is 0.38, and α uses ⟨√m⟩² = 0.39, over 2 bands. With a mean phonon of 18 meV, α is 0.79 and the length √(ħ/2mω) is 23.5 Å. The polaron is bound by 14.3 meV, and its mass is 0.44. None of these numbers for the electrons counts as a value, since in r²SCAN+rVV10 they would be shared with another valley at the zone-boundary point k = (0, 0, 0.5), within 0.05 eV of this one, which the model leaves out.", "Holes, at a point near k = (0.44, 0, −0.57): the conductivity mass is 0.42, and α uses ⟨√m⟩² = 0.45. With a mean phonon of 18 meV, α is 0.85 and the length √(ħ/2mω) is 21.9 Å. The polaron is bound by 15.3 meV, and its mass is 0.49. By direction and band, the masses run from about 0.27 to 0.80 or more, so one mass stands for them only roughly."]}], "notes_on_the_results": {"notes": ["ε∞ is 13.38 and ε₀ is 36.7, and 1/ε∞ − 1/ε₀, as a mean over directions, is 0.0466. The longitudinal polar modes that screen most lie between 10 and 20 meV.", "Electrons, at Γ: the conductivity mass is 0.39, and α uses ⟨√m⟩² = 0.39, over 2 bands. Summed over the polar modes, α is 0.81, and with a mean phonon of 18 meV the length √(ħ/2mω) is 23.3 Å. The polaron is bound by 14.6 meV, and its mass is 0.45. None of these numbers for the electrons counts as a value, since in r²SCAN+rVV10 another valley at the zone-boundary point k = (0, 0, 0.5), or a flat stretch of the band, lies within 0.05 eV of their edge, and the model leaves that out.", "Holes, at a point near k = (0.44, 0, −0.57): the conductivity mass is 0.42, and α uses ⟨√m⟩² = 0.45. Summed over the polar modes, α is 0.87, and with a mean phonon of 18 meV the length √(ħ/2mω) is 21.8 Å. The polaron is bound by 15.6 meV, and its mass is 0.50.", "With so narrow a calculated gap, ε∞ and a light band's mass can be far off, and the polarons' values with them."]}, "run_times": {"this_property": ["Our DFT code, r²SCAN+rVV10 finite-difference Γ-point phonons with their ground state (12 atoms, 72 k-points): 3.9 min on 16 vCPUs (Intel Xeon).", "Our DFT code, r²SCAN DFPT permittivity and Born charges with their ground state (12 atoms, 72 k-points, further k-points of its own for the field's response): 97 s on 16 vCPUs (Intel Xeon).", "Our DFT code, r²SCAN+rVV10 single point with band energies, 2 runs (12 atoms, 30 k-points): 22 s (bands at 105 k-points) and 73 s (bands at 196 k-points) on 16 vCPUs (Intel Xeon).", "Our DFT code, r²SCAN+rVV10 single point with band energies, 2 runs (12 atoms, 30 k-points, bands at 5 k-points): 18 to 32 s each on 4 vCPUs (Intel Xeon).", "Together these used 1.9 vCPU-hours."]}}